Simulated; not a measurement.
{"formula": "La12Co5Ir", "space_group": "C2/m", "property": "electric field gradients and quadrupole couplings", "method": {"name": "r²SCAN+rVV10", "program": "dft", "known_error": "These runs use's own PAW data, which differ from the ground state's."}, "notes": ["The gradients are for atoms at rest. Vzz is the tensor's principal value of largest size. A coupling is the size of eQVzz/h, for the isotope's tabulated quadrupole moment Q (Stone, IAEA, INDC(NDS)-0833, 2021). A site's number counts its element's sites in the structure's order.", "Spin–orbit coupling is left out, which can move the gradients at and beside Ir. In our tests it moved some heavy elements' by next to nothing, and Bi's in Bi₂Se₃ by over half.", "The remaining notes are on the crystal's structure and ground state.", "r²SCAN puts the magnetic metals Cr, Fe and Co too low in energy beside many of their compounds, so one that has been made can seem unstable, most of all where that element is among its competing phases."], "structure": {"cell": {"a": 7.098, "b": 12.309, "c": 12.701, "beta": 100.13}, "sites": [["La", "4i", 0.1198, 0, 0.3822], ["La", "4i", 0.3011, 0, 0.8863], ["La", "8j", 0.1351, 0.3283, 0.3825], ["La", "8j", 0.2014, 0.1657, 0.1123], ["Co", "2a", 0, 0, 0], ["Co", "4g", 0, 0.334, 0], ["Co", "4h", 0, 0.1667, 0.5], ["Ir", "2d", 0, 0.5, 0.5]], "relaxed_in": "r²SCAN+rVV10", "starting_structure": "a calculated one from the Alexandria database"}, "values": {"sites": {"La1": {"Vzz_1e21_V_per_m2": 5.19, "asymmetry": 0.69, "isotope": "139La", "quadrupole_coupling_size_MHz": 25.8, "highest_NQR_line_MHz": 5.26}, "La2": {"Vzz_1e21_V_per_m2": 7.27, "asymmetry": 0.04, "isotope": "139La", "quadrupole_coupling_size_MHz": 36.2, "highest_NQR_line_MHz": 7.75}, "La3": {"Vzz_1e21_V_per_m2": 5.22, "asymmetry": 0.58, "isotope": "139La", "quadrupole_coupling_size_MHz": 26.0, "highest_NQR_line_MHz": 5.38}, "La4": {"Vzz_1e21_V_per_m2": 7.28, "asymmetry": 0.14, "isotope": "139La", "quadrupole_coupling_size_MHz": 36.3, "highest_NQR_line_MHz": 7.76}, "Co1": {"Vzz_1e21_V_per_m2": -1.3, "asymmetry": 0.49, "isotope": "59Co", "quadrupole_coupling_size_MHz": 13.2, "highest_NQR_line_MHz": 2.75}, "Co2": {"Vzz_1e21_V_per_m2": -0.63, "asymmetry": 0.07, "isotope": "59Co", "quadrupole_coupling_size_MHz": 6.38, "highest_NQR_line_MHz": 1.37}, "Co3": {"Vzz_1e21_V_per_m2": 0.2, "asymmetry": 0.33, "isotope": "59Co", "quadrupole_coupling_size_MHz": 2.05, "highest_NQR_line_MHz": 0.435}, "Ir": {"Vzz_1e21_V_per_m2": -3.56, "asymmetry": 0.05, "Vzz_axis": "at 57° to its shortest bond (to La)", "isotope": "191Ir", "quadrupole_coupling_size_MHz": 70.2, "highest_NQR_line_MHz": 35.1}}}, "ground_state": {"method": "r²SCAN+rVV10", "program": "dft", "energy_above_hull_meV_per_atom": 117, "magnetic_order": "none"}, "notes_on_the_results": {"notes": ["By Löwdin's projections in the DFT code, Ir's d orbitals hold 8.09 electrons, and dxy + dx²−y² − (dxz + dyz)/2 − dz² is −0.04, with z along the axis of Vzz. These counts move charge from anions to cations, so they compare only between sites with like neighbours, and to about 0.03 electron. A positive imbalance makes Vzz more positive, but uneven p orbitals, which aren't counted, often outweigh it.", "The gradient at Ir is less sure than the known error says.", "At La1, La2, La3, La4, Co1, Co2 and Co3, a coarser mesh of k-points may change the gradient by up to a quarter, or by 0.04 × 10²¹ V/m² where it is small."]}, "run_times": {"this_property": ["r²SCAN+rVV10 single point with electric field gradients (18 atoms, 405 k-points): 2.3 min on 16 vCPUs (Intel Xeon).", "r²SCAN+rVV10 single point with electric field gradients on a coarser k-mesh as a check (18 atoms, 196 k-points): 3.6 min on 4 vCPUs (Intel Xeon).", "r²SCAN+rVV10 single point (18 atoms, 196 k-points): 45 s on 16 vCPUs (AMD EPYC).", "Together these used 63 vCPU-minutes."]}}